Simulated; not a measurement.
{"material": "amorphous SiO₂/largely crystalline HfO₂ with an oxide layer of 75% Sr and 25% Ge", "family": "dipole layers between amorphous silica and largely crystalline hafnia", "design": {"dopant": "Ge", "codopant": "Sr", "share": 75}, "added_cations_1e14_per_cm2": {"Ge": 1.81, "Sr": 5.44}, "method": "Learned potentials made this structure. NEP89 quenched the two films, and PET-MAD relaxed them, and then, with every mass set to 25 u, melted the middle of the stack at 5000 K, held it at 3200 K for 4.5 ps, cooled it to 1400 K in 9 ps and then to 100 K, and relaxed it. r²SCAN at 500 eV (PAW, Γ point, dipole correction) then relaxed it for up to 12 steps, towards 0.12 eV/Å. Atoms tagged 0 stayed where the potentials put them, and those tagged 2 moved as one body. The undoped stacks' and crystalline oxides' values were calculated beforehand in the DFT code, with the same PAW files. A threshold shift is the vacuum step of a blank, which is the same stack with a layer of HfO₂, less this stack's.", "check_against_measurements": "This method missed its check: for six elements, differences between mean shifts were 0.32 V off, where 0.25 was allowed and predicting no change gives 0.44. That supports a large change's direction, and not its size. The other quantities are unchecked. No measured shift was compared for Ge. Measured with Sr alone, in other stacks: the most negative of five caps of unknown dose (Kirsch et al., Applied Physics Letters, 2008), whose shifts were 0.25 to 0.6 V in size (Sivasubramani et al., VLSI Symposium 2007).", "limits": "There is no silicon channel, gate metal or fixed charge, and the layer was put at the interface by hand. The potentials have no explicit long-range electrostatics. PET-MAD's energies favour large dipoles more than r²SCAN's do, so it probably exaggerates differences between layers. The slab's free faces can set its gap. The melt's height is fixed by an assumed volume for each oxide, which the added thickness mostly repeats.", "note": "This is one small glass. Its step scatters from glass to glass by 0.6 to 1.2 V, depending on the layer, so only the mean of many is a prediction. A state's shares are as the DFT code divides it among the atoms, and another division would give other shares.", "zero_of_the_shifts": "The blank only adds HfO₂ to HfO₂, which should shift nothing, yet its vacuum step lies 0.26 ± 0.05 V from that of the stack with no layer, for an unknown cause. So the zero of these shifts is unsure by about that much, and those from the blank were mostly more negative than the measured ones.", "threshold_shift_of_all_cells_V": {"mean": -0.923, "standard_error": 0.083, "cells": 128, "mean_from_the_stack_with_no_layer": -0.659}, "r2SCAN": {"vacuum_step_hafnia_less_silica_eV": 0.247, "slab_gap_eV": 3.957, "highest_filled_state_shares": {"Si": 0.0, "O": 0.95, "Hf": 0.05, "Ge": 0.0, "Sr": 0.0}, "lowest_empty_state_shares": {"Si": 0.24, "O": 0.67, "Hf": 0.01, "Ge": 0.01, "Sr": 0.07}, "threshold_shift_V": -1.62, "largest_force_left_eV_per_angstrom": 0.09, "dopants": {"Ge": {"effective_coordination_number": 3.97, "oxygen_bond_angstrom": 1.753, "share_of_its_oxygens_on_Si": 0.38, "share_of_its_oxygens_on_Hf": 0.5}, "Sr": {"effective_coordination_number": 4.9, "oxygen_bond_angstrom": 2.519, "share_of_its_oxygens_on_Si": 0.62, "share_of_its_oxygens_on_Hf": 0.46}}, "Si_O_Si_bridges": 42, "oxygens_on_one_Si": 12, "O_O_bonds": 0}, "structure_from_the_learned_potentials": {"cell_angstrom": [10.5, 10.5, 29.0], "elements": "Si Si Si O Si O Si O O O O Si Si Si Si O O Si O Si Si O O Si O Si O O Si O O Si O Si O Si Si O Si Si Si O O O O O O O O Si O O O O Si O O O O O O O O O O O O O O O O O O Hf Hf O O O O O O O O O Hf O O O O O O O O Hf O O O Hf O Hf O O Hf O Hf Hf Hf O O O Hf O O Hf Hf O O Hf O O Hf Hf O O O Hf Hf O O Hf Hf O Hf O O O O Hf Hf O O Hf O O Ge Sr O O O O Ge Sr Sr O O Sr O O O O Sr Sr", "tags": "101111000111011101011101101001101000010001110000010101001001000001010111211112112111222122212111221211221122222222112222112121111211212112121221111111111111111111", "positions_angstrom": [[3.242, 5.4, 11.142], [4.583, 10.281, 6.127], [5.982, 5.689, 10.953], [0.811, 0.388, 11.415], [8.002, 7.089, 14.457], [8.574, 3.731, 10.01], [7.96, 3.932, 8.513], [3.571, 0.845, 5.369], [2.392, 4.998, 7.631], [2.359, 1.987, 12.68], [5.962, 6.76, 9.722], [8.822, 6.115, 11.808], [2.43, 1.911, 5.886], [1.717, 1.752, 11.188], [4.86, 2.973, 10.488], [0.04, 9.012, 9.992], [4.439, 0.126, 7.73], [2.752, 2.23, 14.292], [9.932, 1.533, 7.386], [9.59, 3.348, 11.232], [9.865, 10.288, 10.826], [4.635, 5.938, 11.798], [4.771, 2.489, 8.908], [2.04, 6.861, 13.482], [5.923, 4.184, 10.415], [3.667, 1.329, 8.532], [3.108, 6.34, 9.775], [2.744, 3.464, 5.458], [8.448, 7.494, 6.684], [9.051, 6.859, 13.199], [8.082, 5.74, 15.384], [3.612, 7.319, 6.414], [3.407, 3.808, 10.812], [7.721, 10.218, 5.946], [0.664, 5.128, 5.766], [2.115, 6.365, 8.463], [6.062, 6.389, 8.153], [8.999, 2.45, 12.398], [2.249, 4.91, 6.006], [8.604, 1.15, 8.239], [9.87, 1.815, 5.782], [2.788, 1.102, 9.989], [8.962, 9.954, 12.076], [8.989, 6.984, 10.471], [9.361, 3.34, 5.444], [0.924, 1.578, 5.317], [7.606, 2.42, 8.054], [9.434, 7.773, 7.962], [8.337, 8.736, 5.644], [10.026, 7.588, 9.415], [4.711, 6.505, 7.293], [5.281, 1.828, 11.464], [7.852, 10.403, 7.558], [8.786, 8.365, 15.072], [9.651, 4.77, 6.188], [9.295, 4.494, 7.761], [0.713, 6.525, 9.213], [6.132, 10.405, 5.6], [3.072, 6.178, 5.358], [9.844, 4.858, 11.879], [4.128, 8.732, 5.828], [7.008, 7.414, 7.378], [8.808, 6.131, 5.854], [6.715, 4.896, 8.142], [2.352, 7.602, 7.424], [7.777, 0.2, 15.863], [8.712, 0.802, 5.202], [2.096, 5.812, 12.174], [2.51, 1.845, 7.513], [9.094, 0.754, 9.74], [7.27, 5.72, 11.874], [0.629, 2.878, 10.742], [8.605, 1.66, 23.724], [9.265, 6.822, 19.492], [3.558, 10.245, 19.607], [1.877, 8.576, 16.544], [0.914, 6.706, 18.92], [8.575, 3.411, 21.77], [8.634, 4.063, 17.685], [7.781, 1.592, 18.626], [0.92, 8.646, 23.798], [4.625, 9.718, 17.907], [6.374, 3.893, 18.858], [9.6, 4.962, 20.111], [4.729, 5.148, 22.254], [8.608, 8.652, 23.734], [8.572, 10.4, 21.778], [9.79, 10.235, 17.878], [5.849, 3.402, 21.958], [3.359, 1.653, 23.736], [8.578, 6.91, 21.768], [2.7, 4.484, 18.597], [0.605, 6.905, 21.968], [8.282, 3.398, 19.582], [2.167, 0.21, 18.152], [4.028, 6.979, 18.191], [3.36, 8.644, 23.724], [7.319, 6.902, 23.35], [9.54, 7.685, 17.666], [9.985, 5.156, 22.255], [4.388, 2.514, 14.444], [4.839, 8.738, 20.228], [7.313, 3.406, 23.35], [3.326, 6.882, 21.776], [5.729, 8.009, 18.578], [0.834, 8.754, 18.282], [9.985, 8.651, 22.267], [3.319, 10.405, 21.779], [3.32, 3.393, 21.77], [3.358, 5.139, 23.73], [9.986, 1.654, 22.262], [0.918, 1.654, 23.792], [0.916, 5.154, 23.788], [7.316, 10.404, 23.358], [3.268, 9.96, 16.385], [5.198, 4.888, 16.371], [0.597, 3.404, 21.972], [2.07, 10.4, 23.368], [6.17, 8.649, 23.782], [0.598, 10.401, 21.984], [8.776, 0.055, 19.613], [2.836, 6.441, 19.659], [6.164, 5.153, 23.779], [7.326, 6.442, 18.919], [8.606, 5.16, 23.721], [8.243, 1.928, 16.66], [4.402, 3.5, 19.217], [7.344, 9.326, 18.806], [4.364, 1.633, 20.056], [2.068, 6.896, 23.361], [7.078, 5.336, 17.145], [6.679, 7.579, 16.799], [4.728, 1.653, 22.26], [6.499, 7.423, 13.961], [6.166, 1.659, 23.783], [9.866, 8.74, 20.112], [4.2, 2.482, 17.296], [4.736, 8.648, 22.257], [8.17, 9.007, 16.874], [5.844, 10.403, 21.974], [4.485, 5.253, 20.228], [2.069, 3.4, 23.359], [5.851, 6.898, 21.959], [2.288, 8.615, 19.701], [5.083, 3.162, 15.947], [2.834, 5.881, 16.315], [3.594, 6.947, 14.12], [9.707, 1.803, 20.144], [9.962, 2.289, 15.91], [2.389, 0.843, 15.131], [4.899, 8.16, 13.823], [10.153, 4.282, 14.413], [2.884, 9.079, 11.05], [4.801, 9.03, 12.351], [6.813, 2.951, 15.726], [0.038, 9.744, 14.005], [4.62, 9.25, 15.162], [1.137, 6.208, 14.609], [1.633, 8.317, 12.924], [2.001, 3.444, 15.026], [1.438, 2.449, 17.319], [6.972, 0.925, 12.784]]}, "structure_after_r2SCAN": {"cell_angstrom": [10.5, 10.5, 29.0], "elements": "Si Si Si O Si O Si O O O O Si Si Si Si O O Si O Si Si O O Si O Si O O Si O O Si O Si O Si Si O Si Si Si O O O O O O O O Si O O O O Si O O O O O O O O O O O O O O O O O O Hf Hf O O O O O O O O O Hf O O O O O O O O Hf O O O Hf O Hf O O Hf O Hf Hf Hf O O O Hf O O Hf Hf O O Hf O O Hf Hf O O O Hf Hf O O Hf Hf O Hf O O O O Hf Hf O O Hf O O Ge Sr O O O O Ge Sr Sr O O Sr O O O O Sr Sr", "tags": "101111000111011101011101101001101000010001110000010101001001000001010111211112112111222122212111221211221122222222112222112121111211212112121221111111111111111111", "positions_angstrom": [[3.227, 5.309, 11.104], [4.583, 10.281, 6.127], [5.938, 5.686, 10.946], [0.818, 0.489, 11.321], [7.68, 7.338, 14.327], [8.557, 3.797, 10.009], [7.96, 3.932, 8.513], [3.571, 0.845, 5.369], [2.392, 4.998, 7.631], [2.285, 2.182, 12.603], [5.927, 6.763, 9.714], [8.749, 6.255, 11.78], [2.43, 1.911, 5.886], [1.688, 1.867, 11.13], [4.903, 2.941, 10.489], [0.056, 9.096, 9.9], [4.439, 0.126, 7.73], [2.582, 2.582, 14.184], [9.932, 1.533, 7.386], [9.601, 3.487, 11.223], [9.897, 10.339, 10.803], [4.585, 5.886, 11.783], [4.771, 2.489, 8.908], [1.914, 6.805, 13.181], [5.924, 4.187, 10.396], [3.667, 1.329, 8.532], [3.096, 6.295, 9.767], [2.744, 3.464, 5.458], [8.448, 7.494, 6.684], [8.853, 7.079, 13.151], [7.829, 6.057, 15.304], [3.612, 7.319, 6.414], [3.424, 3.739, 10.738], [7.721, 10.218, 5.946], [0.664, 5.128, 5.766], [2.115, 6.365, 8.463], [6.062, 6.389, 8.153], [9.025, 2.62, 12.414], [2.249, 4.91, 6.006], [8.604, 1.15, 8.239], [9.87, 1.815, 5.782], [2.78, 1.158, 9.959], [9.021, 9.949, 12.05], [8.946, 7.104, 10.439], [9.361, 3.34, 5.444], [0.924, 1.578, 5.317], [7.606, 2.42, 8.054], [9.434, 7.773, 7.962], [8.337, 8.736, 5.644], [10.039, 7.647, 9.411], [4.711, 6.505, 7.293], [5.377, 1.827, 11.473], [7.852, 10.403, 7.558], [8.31, 8.721, 14.866], [9.651, 4.77, 6.188], [9.295, 4.494, 7.761], [0.715, 6.567, 9.213], [6.132, 10.405, 5.6], [3.072, 6.178, 5.358], [9.804, 5.03, 11.843], [4.128, 8.732, 5.828], [7.008, 7.414, 7.378], [8.808, 6.131, 5.854], [6.715, 4.896, 8.142], [2.352, 7.602, 7.424], [7.368, 0.66, 15.629], [8.712, 0.802, 5.202], [2.039, 5.527, 12.143], [2.51, 1.845, 7.513], [9.065, 0.791, 9.745], [7.235, 5.755, 11.847], [0.595, 2.99, 10.66], [8.205, 2.132, 23.538], [8.905, 7.285, 19.3], [3.214, 10.684, 19.408], [1.399, 8.977, 16.294], [0.52, 7.188, 18.717], [8.174, 3.883, 21.584], [8.341, 4.462, 17.593], [7.327, 2.017, 18.518], [0.52, 9.118, 23.612], [4.304, 10.156, 17.717], [6.014, 4.348, 18.715], [9.214, 5.445, 19.956], [4.329, 5.62, 22.068], [8.208, 9.124, 23.548], [8.172, 10.871, 21.592], [9.339, 10.738, 17.679], [5.449, 3.874, 21.772], [2.959, 2.125, 23.55], [8.177, 7.382, 21.583], [2.324, 4.95, 18.446], [0.204, 7.377, 21.783], [7.925, 3.83, 19.453], [1.801, 0.562, 17.944], [3.604, 7.485, 17.978], [2.96, 9.115, 23.538], [6.918, 7.373, 23.165], [9.154, 8.177, 17.454], [9.584, 5.628, 22.07], [4.185, 2.992, 14.327], [4.455, 9.168, 20.034], [6.913, 3.878, 23.164], [2.925, 7.354, 21.59], [5.386, 8.376, 18.419], [0.438, 9.24, 18.097], [9.585, 9.123, 22.081], [2.919, 10.877, 21.594], [2.92, 3.865, 21.585], [2.958, 5.611, 23.544], [9.585, 2.126, 22.077], [0.518, 2.126, 23.607], [0.515, 5.626, 23.602], [6.916, 10.875, 23.172], [2.959, 10.226, 16.219], [4.852, 5.368, 16.216], [0.197, 3.876, 21.786], [1.669, 10.872, 23.182], [5.769, 9.121, 23.596], [0.198, 10.873, 21.798], [8.349, 0.491, 19.445], [2.446, 6.949, 19.485], [5.764, 5.624, 23.594], [6.969, 6.868, 18.731], [8.205, 5.632, 23.535], [7.949, 2.282, 16.593], [4.022, 3.978, 19.093], [6.953, 9.738, 18.618], [3.964, 2.082, 19.874], [1.668, 7.368, 23.175], [6.747, 5.65, 17.019], [6.282, 8.021, 16.611], [4.328, 2.125, 22.074], [6.198, 7.534, 13.752], [5.766, 2.131, 23.597], [9.492, 9.21, 19.912], [3.861, 2.999, 17.193], [4.336, 9.119, 22.072], [7.748, 9.442, 16.668], [5.444, 10.875, 21.788], [4.123, 5.775, 20.028], [1.669, 3.872, 23.173], [5.45, 7.37, 21.774], [1.901, 9.071, 19.526], [4.783, 3.629, 15.853], [2.497, 6.255, 16.193], [3.385, 6.985, 13.92], [9.323, 2.244, 19.956], [9.668, 2.712, 15.901], [2.314, 1.23, 15.074], [4.604, 8.275, 13.643], [9.89, 4.521, 14.374], [2.813, 9.144, 10.714], [4.56, 9.085, 12.151], [6.537, 3.488, 15.824], [0.002, 9.08, 13.954], [4.16, 9.331, 14.964], [0.857, 6.552, 14.355], [1.531, 8.125, 12.354], [1.729, 3.77, 14.855], [1.178, 2.82, 17.194], [7.16, 0.968, 12.826]]}, "run_times": ["melt and quench of 2 cells with the learned potential PET-MAD, 64 runs (162 atoms): 2,434 to 6,188 s each on 4 vCPUs (AMD EPYC, Intel Xeon).", "r²SCAN relaxation, 128 runs (162 atoms): 106 to 1,242 s each on 16 vCPUs (AMD EPYC, Intel Xeon).", "HSE06 single point, 4 runs (162 atoms): 413 to 866 s each on 16 vCPUs (AMD EPYC, Intel Xeon)."]}